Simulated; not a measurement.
{"subject": "Diffusion of one Ru adatom on one layer of pseudomorphic Ru on Cu(111)", "series": ["Adatoms on one layer of pseudomorphic Ru on Cu(111), in which the adatom changes", "Ru adatoms on Cu(111), with a pseudomorphic cap beneath them, in which the cap changes"], "substrate": "The cell has Cu₄₈Ru₁₆ and one adatom, in 10.08 × 10.08 Å at 60°, and is 21.7 Å high. It was cut from the fcc crystal (a = 3.564 Å in PBEsol), with close-packed rows along x, and its lowest 32 atoms are held. The added element's arrangement is a chosen model, begun on the sites that continue the metal's own stacking, and wasn't compared with others, such as mixed, clustered or misfitted ones. The clean slab was relaxed in each semilocal method, also from one random shake, which found nothing lower by over 0.02 eV. The lowest site's slab was also relaxed without its adatom. That found nothing lower in RPBE. It ended under that clean slab, by 0.09 eV in PBEsol (with atoms moved by up to 0.9 Å) and 0.70 eV in r²SCAN+rVV10 (with atoms moved by up to 1.2 Å). So there adsorption energies count from that reconstructed layer, which this cell's size may select, and whose arrangement the site may or may not share. The clean surface's other values, the changes from it and the names of places are of the first structure. No other reconstruction was tried, whatever the real face does.", "method": {"PBEsol": "Plane-wave PAW in the DFT code, with a cutoff of 420 eV (the middle of a smooth one), 3 × 3 k-points centred on Γ, Gaussian smearing of 0.15 eV extrapolated to zero, and a dipole correction. Spin is collinear, with a free moment. Each site and saddle is converged to 0.03 eV/Å on DFT's own forces, and each saddle's DFT curvature along its path is negative or nearly zero, unless a doubt says otherwise. Forces had an SCF tolerance of 1e-6 eV an atom, which is looser than the default. Each energy had the default, and the program's search for lower electronic states. In a magnetic slab that search keeps the order of the slab's moments.", "r²SCAN+rVV10": "Converged in the same way at its own lattice constant (-0.1%), with a cutoff of 450 eV. PBEsol's points didn't give its barriers, so it had a search of its own, from those paths.", "RPBE": "Converged in the same way at its own lattice constant (+3.1%), with a cutoff of 420 eV. PBEsol's points didn't give its barriers, so it had a search of its own, from those paths.", "search": "The learned potential PET-MAD-S v1.6.0 and then PET-OMAD-S v1.0.0, corrected to this case's 89 PBEsol points, proposed the structures. From 6 unlike places it found 10 sites and traced 16 paths between sites, and 1 exchange with one surface atom, of which DFT followed the lowest if it came within about 0.6 eV of the hops. Every energy here is DFT's, but which sites a saddle joins, and the stability of each point in other directions, rest on that corrected potential. An exchange that DFT didn't follow can still end far below the adatom's lowest site.", "left_out": "The energies have no zero-point or thermal part, and no spin–orbit coupling. The cell is neutral, and the surface has no defects but those named."}, "known_errors": ["No measurement on a strained, capped, alloyed or partly covered metal was compared. Against 87 measured barriers on flat faces, mostly of metals, r²SCAN+rVV10's median error is 26% (0.08 eV), more often too high than too low, which misses our mark of 20%. Between cases that share an adatom or a substrate and differ by over 0.1 eV, it has the right order in 169 of 186 pairs, with a mean error of 47% of the mean difference. The measurements have errors too, and those of different laboratories sometimes differ severalfold. On the 67 that all three have, the median errors are 25% in r²SCAN+rVV10, 26% in PBEsol and 19% in RPBE.", "Against 26 measured adsorption energies of metal atoms, nearly all on metals, r²SCAN+rVV10's median error is 26% (0.53 eV; always guessing the measured median gives 15%), and it binds too strongly in 21. That misses our mark of 10%.", "A harder search from other starts, begun on another potential, was made for 24 random cases of this sort. It changed none of 31 barriers by over 0.03 eV, and 2 more had a value in only one of the searches. Rearranged structures are only met by chance, and it met one over 0.1 eV below the usual search's lowest in 1 of those cases. In one its lowest site was 1.6 eV (20%) higher.", "In 15 random cases on flat metals, two more layers with a finer k-mesh and more vacuum changed barriers by a mean of 0.01 eV (2% of their mean size) and at most 0.03 eV, and adsorption energies by a mean of 0.04 eV (1% or less of their mean size) and at most 0.14 eV. In 1 case the larger cell gave no barrier. In one more the two cells' lowest sites were unlike structures, 2.8 eV apart.", "In 11 random cases on flat metals, a wider cell changed barriers by a mean of 0.01 eV (3% of their mean size) and at most 0.07 eV, and adsorption energies by a mean of 0.04 eV (1% of their mean size) and at most 0.11 eV. In one more the two cells' lowest sites were unlike structures, 1.1 eV apart."], "meanings": "An adsorption energy is from the clean slab and the free atom, and is negative where the atom binds. A barrier for hopping is the highest saddle on the lowest route that was found from the adatom's lowest site to a copy of it, less that site's energy. A structure counts as rearranged, and not as a site, if an atom of the slab has left its place, or if the adatom lies over 2 Å below where it would touch the slab from above (by covalent radii).", "doubts": ["Some of these results are doubtful; see the notes after them."], "energies_eV": {"adsorption energy": {"PBEsol": -6.948, "r²SCAN+rVV10": -5.717, "RPBE": -5.497}, "adsorption energy in the rearranged structure": {"PBEsol": -7.357}}, "not_found": ["The barrier for hopping in the easiest direction isn't given, as the searches disagree on the route. PBEsol's has its top at 0.46 eV, and at 0.56 in r²SCAN+rVV10, whose own search found another at 0.33. Which of them is right wasn't settled."], "agreement_between_methods": ["The adsorption energy spans 1.451 eV among these 3 methods, or 24% of their mean size.", "They agree on the sign of each energy that more than one of them gives."], "sites_and_saddles_in_PBEsol": {"lowest site": {"nearest_neighbours_A": "3 Ru at 2.34", "height_over_the_clean_slab's_outermost_atom_A": 2.46, "most_displaced_atom_of_the_slab": "Ru, by 0.78 Å", "adatom's_Bader_charge_e": 0.01, "adatom's_Hirshfeld_moment_muB": 0.0, "atoms_around_the_adatom_A": "Ru 0.00 0.00 0.00; Ru 1.40 0.81 -1.70; Ru 0.00 -1.61 -1.70; Ru -1.40 0.81 -1.70; Ru -2.35 -1.36 -2.55; Ru 2.35 -1.36 -2.55; Ru 0.00 2.72 -2.55; Cu 0.00 0.00 -3.84"}, "saddle of the hop, whose barrier isn't given": {"energy_over_the_lowest_site_eV": 0.458, "nearest_neighbours_A": "1 Ru at 2.34, 1 Ru at 2.36, 1 Ru at 2.37", "height_over_the_clean_slab's_outermost_atom_A": 1.84, "most_displaced_atom_of_the_slab": "Ru, by 0.88 Å", "adatom's_Bader_charge_e": 0.04, "adatom's_Hirshfeld_moment_muB": -0.04, "cell's_moment_muB": 0.69, "adatom's_rough_share_of_the_motion_along_the_path": 0.02, "atoms_around_the_adatom_A": "Ru 0.00 0.00 0.00; Ru 1.45 0.43 -1.78; Ru 0.08 -1.84 -1.48; Ru -1.33 0.66 -1.85; Ru 0.16 2.59 -1.32; Ru -2.37 -1.69 -1.93; Ru 2.61 -1.84 -1.95; Ru -2.47 2.66 -0.96; Cu 0.10 -0.32 -3.88; Ru -3.71 0.41 -1.79; Ru 2.66 2.59 -1.82"}, "other site 1": {"energy_over_the_lowest_site_eV": 0.143, "nearest_neighbours_A": "1 Ru at 2.36, 1 Ru at 2.42, 1 Ru at 2.44, 1 Ru at 2.66, 1 Ru at 2.70", "height_over_the_clean_slab's_outermost_atom_A": 1.64, "most_displaced_atom_of_the_slab": "Ru, by 1.27 Å, with its neighbours 1 Ru at 2.41, 1 Ru at 2.49, 1 Ru at 2.53, 1 Ru at 2.55, 1 Ru at 2.56 Å", "adatom's_Bader_charge_e": 0.02, "adatom's_Hirshfeld_moment_muB": -0.11, "cell's_moment_muB": 0.66, "atoms_around_the_adatom_A": "Ru 0.00 0.00 0.00; Ru 1.04 1.25 -1.72; Ru -1.70 0.59 -1.61; Ru -0.61 -1.79 -1.54; Ru -0.64 2.54 -0.43; Ru 1.83 -1.27 -1.53; Ru 2.43 2.75 -0.44; Cu -0.44 -0.03 -3.72; Ru 3.41 0.65 -1.54; Ru -3.10 -1.71 -1.67; Ru 0.96 -3.64 -1.74"}, "other site 2": {"energy_over_the_lowest_site_eV": 0.488, "nearest_neighbours_A": "1 Ru at 2.29, 2 Ru at 2.37", "height_over_the_clean_slab's_outermost_atom_A": 2.1, "most_displaced_atom_of_the_slab": "Ru, by 0.71 Å", "adatom's_Bader_charge_e": 0.05, "adatom's_Hirshfeld_moment_muB": 0.0, "atoms_around_the_adatom_A": "Ru 0.00 0.00 0.00; Ru 1.56 -0.90 -1.41; Ru -1.13 -0.88 -1.89; Ru 0.19 1.42 -1.89; Ru -2.36 1.36 -2.09; Ru 2.66 1.28 -2.15; Ru 0.22 -2.94 -2.15"}, "rearranged structure": {"energy_over_the_lowest_site_eV": -0.409, "nearest_neighbours_A": "1 Ru at 2.41, 2 Ru at 2.48, 2 Ru at 2.59", "height_over_the_clean_slab's_outermost_atom_A": 1.25, "most_displaced_atom_of_the_slab": "Ru, by 1.48 Å, with its neighbours 3 Ru at 2.41, 3 Cu at 2.47, 3 Ru at 2.60 Å", "adatom's_Bader_charge_e": 0.0, "adatom's_Hirshfeld_moment_muB": 0.52, "cell's_moment_muB": 1.86, "atoms_around_the_adatom_A": "Ru 0.00 0.00 0.00; Ru 1.61 0.93 -1.53; Ru -2.18 0.25 -1.14; Ru -0.88 -2.02 -1.14; Ru 1.61 -1.64 -1.18; Ru -0.62 2.22 -1.18; Ru 1.61 2.79 0.00; Ru 3.22 0.00 0.00; Cu -0.89 -0.51 -3.29; Cu 1.61 -0.56 -3.51; Cu 0.32 1.67 -3.51; Ru -3.43 -1.98 -1.40"}}, "in_the_other_searches": {"r²SCAN+rVV10": {"lowest site": {"nearest_neighbours_A": "1 Ru at 2.41, 1 Ru at 2.45, 1 Ru at 2.47, 1 Ru at 2.63, 1 Ru at 2.74", "size_of_the_adatom's_moment_muB": 1.41}, "saddle of the easiest hop": {"nearest_neighbours_A": "1 Ru at 2.39, 1 Ru at 2.44, 1 Ru at 2.46, 1 Ru at 2.71, 1 Ru at 2.72", "size_of_the_adatom's_moment_muB": 1.17}}, "RPBE": {"lowest site": {"place": "an hcp hollow (above an atom of the second layer)", "nearest_neighbours_A": "3 Ru at 2.37", "size_of_the_adatom's_moment_muB": 0.0}, "saddle of the easiest hop": {"place": "a bridge", "nearest_neighbours_A": "2 Ru at 2.36, 1 Ru at 2.58, 1 Ru at 2.79", "size_of_the_adatom's_moment_muB": 0.0}}}, "clean_surface": {"work_function_eV": {"PBEsol": 5.6, "r²SCAN+rVV10": 5.63, "RPBE": 5.3}, "top_layer's_d_band_centre_from_the_Fermi_level_eV": {"PBEsol": {"Ru": -1.57}}, "largest_Hirshfeld_moment_of_an_atom_muB": {"PBEsol": 0.0, "r²SCAN+rVV10": 0.73, "RPBE": 0.0}}, "free_atom": {"moment_muB": {"PBEsol": 4.0, "r²SCAN+rVV10": 4.0, "RPBE": 4.0}}, "notes_on_the_results": {"doubts": ["r²SCAN+rVV10 converged on a lower minimum than the one given, which the search's last paths don't include, so it may have missed a lower site.", "The search met a structure in which the atom has gone beneath the surface, or displaced or reacted with its atoms, and which is 0.41 eV lower in PBEsol, 0.54 eV lower in r²SCAN+rVV10 and 0.19 eV lower in RPBE. So any barriers are those of a metastable adatom, and the barrier to that structure, which wasn't calculated, may be lower.", "In r²SCAN+rVV10 a path between sites that is lower than the hop leads down into a rearranged structure, on the corrected potential. It wasn't counted as a hop, so the atom may well sink or react before it hops, and no rates are given.", "The methods give the adatom unlike spins at its lowest site, with 0.0 μB in PBEsol, 1.4 μB in r²SCAN+rVV10 and 0.0 μB in RPBE.", "The clean slab is magnetic in r²SCAN+rVV10 (up to 0.73 μB on an atom), but not in PBEsol and RPBE. That magnetism may be an error of the functional, which its values then carry."]}, "run_times": ["r²SCAN+rVV10 relaxation of a bulk metal in the DFT code (1 atoms): 8 s on 8 vCPUs (AMD EPYC).", "r²SCAN+rVV10 relaxation of a clean slab (64 atoms): 1,326 s on 16 vCPUs (AMD EPYC).", "PBEsol relaxation of a bulk metal in the DFT code (1 atoms): 7 s on 8 vCPUs (AMD EPYC).", "PBEsol relaxation of a clean slab, 2 runs (64 atoms): 56 to 184 s each on 16 vCPUs (AMD EPYC).", "search for sites and paths on the learned potential PET-MAD-S v1.6.0 (65 atoms): 380 s on 8 vCPUs (AMD EPYC).", "PBEsol single points that steer the search in the DFT code, 10 runs (65 atoms): 47 to 226 s each on 16 vCPUs (AMD EPYC, Intel Xeon).", "search for sites and paths on the learned potential PET-OMAD-S v1.0.0, corrected to the DFT points so far, 9 runs (65 atoms): 261 to 1,845 s each on 8 vCPUs (AMD EPYC, Intel Xeon).", "PBEsol points that settle a minimum, and its search for lower states, in the DFT code, 4 runs (65 atoms): 192 to 1,147 s each on 16 vCPUs (AMD EPYC, Intel Xeon).", "PBEsol points that settle a saddle, and its search for lower states, in the DFT code, 5 runs (65 atoms): 412 to 1,283 s each on 16 vCPUs (AMD EPYC).", "search for sites and paths on the learned potential PET-OMAD-S v1.0.0, corrected to the DFT points so far, 13 runs (65 atoms): 312 to 16,469 s each on 16 vCPUs (AMD EPYC, Intel Xeon).", "PBEsol single point of a clean slab, with the search for lower states, in the DFT code (64 atoms): 175 s on 16 vCPUs (AMD EPYC).", "PBEsol states of a free atom in the DFT code (1 atoms): 14 s on 8 vCPUs (AMD EPYC).", "r²SCAN+rVV10 single point of a clean slab, with the search for lower states, in the DFT code (64 atoms): 332 s on 16 vCPUs (AMD EPYC).", "r²SCAN+rVV10 states of a free atom in the DFT code (1 atoms): 40 s on 8 vCPUs (AMD EPYC).", "r²SCAN+rVV10 points that settle a minimum, and its search for lower states, in the DFT code, 11 runs (65 atoms): 1,408 to 8,235 s each on 16 vCPUs (AMD EPYC, AMD EPYC 9755, Intel Xeon, Intel Xeon 6975P-C).", "r²SCAN+rVV10 points that settle a saddle, and its search for lower states, in the DFT code, 14 runs (65 atoms): 1,797 to 10,214 s each on 16 vCPUs (AMD EPYC, Intel Xeon).", "r²SCAN+rVV10 single points that steer the search in the DFT code, 42 runs (65 atoms): 516 to 3,063 s each on 16 vCPUs (AMD EPYC, AMD EPYC 9755, Intel Xeon, Intel Xeon 6975P-C, Intel Xeon Platinum 8488C).", "r²SCAN+rVV10 single points that steer the search in the DFT code, 3 runs (65 atoms): 33 to 72 s each on one H100.", "r²SCAN+rVV10 points that settle a saddle, and its search for lower states, in the DFT code, 4 runs (65 atoms): 76 to 117 s each on one H100.", "RPBE relaxation of a bulk metal in the DFT code (1 atoms): 6 s on 8 vCPUs (AMD EPYC).", "RPBE relaxation of a clean slab, 2 runs (64 atoms): 102 to 521 s each on 16 vCPUs (AMD EPYC).", "RPBE single point of a clean slab, with the search for lower states, in the DFT code (64 atoms): 509 s on 16 vCPUs (AMD EPYC).", "RPBE states of a free atom in the DFT code (1 atoms): 16 s on 8 vCPUs (AMD EPYC).", "RPBE points that settle a minimum, and its search for lower states, in the DFT code, 7 runs (65 atoms): 455 to 791 s each on 16 vCPUs (AMD EPYC, Intel Xeon).", "RPBE points that settle a saddle, and its search for lower states, in the DFT code, 8 runs (65 atoms): 435 to 1,632 s each on 16 vCPUs (AMD EPYC, AMD EPYC 9755, Intel Xeon, Intel Xeon 6975P-C).", "RPBE single points that steer the search in the DFT code, 14 runs (65 atoms): 74 to 448 s each on 16 vCPUs (AMD EPYC, Intel Xeon, Intel Xeon 6975P-C, Intel Xeon Platinum 8488C).", "search for sites and paths on the learned potential PET-OMat-S v1.0.0, corrected to the DFT points so far, 7 runs (65 atoms): 872 to 1,408 s each on 16 vCPUs (AMD EPYC, Intel Xeon).", "RPBE points that settle a saddle, and its search for lower states, in the DFT code, 5 runs (65 atoms): 47 to 80 s each on one H100.", "PBEsol points that settle a minimum, and its search for lower states, in the DFT code (65 atoms): 82 s on one H100.", "RPBE points that settle a minimum, and its search for lower states, in the DFT code (65 atoms): 68 s on one H100.", "PBEsol relaxation of a clean slab (64 atoms): 16 s on one H100.", "PBEsol single point of a clean slab, with the search for lower states, in the DFT code (64 atoms): 36 s on one H100.", "r²SCAN+rVV10 relaxation of a clean slab (64 atoms): 37 s on one H100.", "r²SCAN+rVV10 single point of a clean slab, with the search for lower states, in the DFT code (64 atoms): 83 s on one H100.", "RPBE relaxation of a clean slab (64 atoms): 13 s on one H100.", "RPBE single point of a clean slab, with the search for lower states, in the DFT code (64 atoms): 36 s on one H100."]}